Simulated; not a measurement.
{"reaction": "CdEt2 → CdEt + Et", "what": "Loss of Et from diethylcadmium as a radical, in the gas", "ligands": {"Et": "ethyl"}, "about": "Each species is calculated as one uncharged molecule in vacuum, in its lowest form found, whatever its form in a real solid, liquid or vapour. Molecules are chosen to fill series, and some have never been made.", "series": ["Loss of Et from MEt2 as a radical, in the gas", "Loss of X from CdX2 as a radical, in the gas"], "method": {"program": "The DFT code, in Gaussian basis sets, with all electrons and scalar relativity (X2C).", "structures": "Shapes, conformers and spins were searched with the learned potential OrbMol-v2. The lowest few of each spin were then relaxed in PBE0-D3(BJ), which also gave the harmonic vibrations. That used x2c-TZVPPall on C and H, and the energies' basis on other atoms.", "energies": "Single points on those structures, each with a search for lower electronic states, in x2c-TZVPPall (quadruple zeta from K on) with added diffuse functions, and with no counterpoise correction. Open shells are unrestricted, and so is a singlet where that lowers it. Each species has the spin that is lowest in ωB97M-V, which is the main method. ωB97M(2) is a double hybrid.", "CCSD(T)": "On restricted Hartree–Fock orbitals, in x2c-TZVPPall, plus MP2's change on going to x2c-QZVPPall with added diffuse functions. Hf to Hg instead have cc-pwCVTZ-PP and cc-pwCVQZ-PP, with core potentials. The valence is correlated, with any shells just under it, and the rest is frozen. It isn't extrapolated to a complete basis.", "thermal_terms": "An ideal gas at 1 bar, of rigid rotors with PBE0-D3(BJ)'s unscaled harmonic vibrations. The entropy of modes under about 100 cm⁻¹ is damped by Grimme's formula. Only one conformer counts, so entropies and free energies of floppy molecules are rough. All the methods share these terms, and the spin–orbit shift.", "charges_and_bond_orders": "Intrinsic charges and spin populations come from the DFT code's own form of intrinsic atomic orbitals, and bond orders are Wiberg–Mayer indices in similar orbitals.", "spin_orbit_coupling": "Its shift is that of self-consistent two-component PBE0, in a triple-zeta basis with spin–orbit core potentials on heavy atoms. A light degenerate radical has its first-order lowering instead, and a free F, Cl or Br atom has its hydride's shift plus that lowering (an atom's from the DFT code's built-in PBE atom)."}, "check_against_measurements": "Bonds like this one missed the check: ωB97M-V puts the first bonds of ZnEt2, CdMe2 and HgMe2 15 to 26% over their measured values, and CCSD(T) is high too. On 36 measured main-group bond enthalpies (nearly all to H, halogens or alkyls, and none of them to Ga or In), ωB97M-V is off by a mean of 10 kJ/mol (3.1%), and passes the marks that were set beforehand.", "check_of_the_search": "Of 139 random reactions that were searched again, with 2.5 times the effort and other random starts, 0 of 263 species and 2 of 32 saddles came out over 4 kJ/mol lower. The largest fall in a barrier was 41 kJ/mol (13%). The reaction enthalpies moved by a mean of 0.1 kJ/mol (0.04%). That leaves out 1 whose repeat hadn't ended.", "products_less_reactants": {"enthalpy_at_298_K_kJ_per_mol": {"ωB97M-V": 234.0, "PBE0-D3(BJ)": 214.9, "r²SCAN-D4": 199.2, "ωB97M(2)": 233.4, "CCSD(T)": 231.8}, "agreement": "The 5 values agree on its sign. They span 35 kJ/mol, or 15% of ωB97M-V's.", "its_parts_kJ_per_mol": {"ωB97M-V electronic energy": 246.8, "spin–orbit shift": 0.4, "PBE0-D3(BJ) zero-point energy": -16.3, "heating to 298 K": 3.1}, "PBE0-D3(BJ)_entropy_at_298_K_J_per_mol_K": 180, "ωB97M-V_Gibbs_energy_at_1_bar_kJ_per_mol": {"298 K": 180, "500 K": 142, "700 K": 104}, "D3(BJ)_dispersion's_part_of_PBE0's_value_kJ_per_mol": 6.3}, "the_broken_bond_in_PBE0-D3(BJ)": {"ligand": "Et", "distances_Å": {"Cd–C": 2.13}, "bond_order": 0.55, "relaxed_force_constant_N_per_m": 183, "ligand's_intrinsic_charge_e": -0.54, "ligand's_Bader_charge_e": -0.35, "electronic_energy_to_part_the_unrelaxed_fragments_kJ_per_mol": 272, "their_relaxation_afterwards_kJ_per_mol": {"the rest": -8, "the ligand": -36}}, "ceilings_on_the_rate": {"method": "A rough ceiling, as no path was searched: the equilibrium constant, times the rate at which the two products would rejoin if every collision of hard spheres 5 Å across did so, and at most kT/h. A barrier to rejoining, a change of spin or the need to line up makes the real rate lower, perhaps by powers of ten. It's the forward rate alone, in the high-pressure limit, so a small molecule at a reactor's pressure can be far slower, and a surface far faster. The rates aren't checked against measurements, and an error of 10 kJ/mol changes one 8-fold at 300 °C. The methods share their entropies, whose error can be tenfold too, and isn't in the spread.", "200 °C": {"log10_of_the_rate_per_s": {"ωB97M-V": -6.4, "PBE0-D3(BJ)": -4.3, "r²SCAN-D4": -2.5, "ωB97M(2)": -6.3, "CCSD(T)": -6.1}, "spread_across_methods_in_powers_of_ten": 3.8, "in_ωB97M-V": {"set_by": "the products' parting", "ΔH_kJ_per_mol": 234, "log10_of_the_prefactor_of_exp(−ΔH/RT)_per_s": 19.4}}, "300 °C": {"log10_of_the_rate_per_s": {"ωB97M-V": -1.8, "PBE0-D3(BJ)": -0.1, "r²SCAN-D4": 1.3, "ωB97M(2)": -1.8, "CCSD(T)": -1.6}, "spread_across_methods_in_powers_of_ten": 3.2, "in_ωB97M-V": {"set_by": "the products' parting", "ΔH_kJ_per_mol": 233, "log10_of_the_prefactor_of_exp(−ΔH/RT)_per_s": 19.4}}, "400 °C": {"log10_of_the_rate_per_s": {"ωB97M-V": 1.3, "PBE0-D3(BJ)": 2.8, "r²SCAN-D4": 4.0, "ωB97M(2)": 1.4, "CCSD(T)": 1.5}, "spread_across_methods_in_powers_of_ten": 2.7, "in_ωB97M-V": {"set_by": "the products' parting", "ΔH_kJ_per_mol": 232, "log10_of_the_prefactor_of_exp(−ΔH/RT)_per_s": 19.4}}}, "species": [{"species": "CdEt2", "name": "diethylcadmium", "formula": "C4H10Cd", "spin": "singlet", "starts_relaxed": {"by the learned potential": 32, "by DFT, until clearly higher": 3}, "in_PBE0-D3(BJ)": {"bonds_to_the_centre": [{"ligand": "Et", "count": 2, "distances_Å": {"Cd–C": 2.13}, "bond_order": 0.55, "relaxed_force_constant_N_per_m": 183, "ligand's_intrinsic_charge_e": -0.54}], "angles_degrees": {"C–Cd–C": [180]}, "centre's_charge_e": {"intrinsic": 1.08, "Bader": 0.71}, "dipole_moment_D": 0.15, "highest_filled_level_eV": -6.25, "orbital_gap_eV": 5.82, "zero_point_energy_kJ_per_mol": 337.1, "entropy_at_298_K_J_per_mol_K": 386, "strongest_harmonic_infrared_bands_[cm⁻¹,km/mol]": [[507, 42], [3019, 139], [3040, 45], [3079, 75], [3105, 90]], "atoms_Å": "Cd 0.000 0.000 0.000; C -2.400 -1.921 -0.397; C -0.985 -1.880 0.175; H -3.061 -1.203 0.095; H -2.417 -1.688 -1.464; H -2.859 -2.908 -0.280; H -0.357 -2.629 -0.317; H -0.998 -2.150 1.235; C 1.599 2.162 -1.545; C 0.987 1.879 -0.176; H 2.093 3.139 -1.578; H 2.350 1.418 -1.820; H 0.847 2.162 -2.338; H 0.265 2.659 0.084; H 1.759 1.915 0.598"}}, {"species": "CdEt", "name": "ethylcadmium", "formula": "C2H5Cd", "spin": "doublet", "⟨S²⟩_in_ωB97M-V": 0.764, "starts_relaxed": {"by the learned potential": 16, "by DFT, until clearly higher": 3}, "in_PBE0-D3(BJ)": {"bonds_to_the_centre": [{"ligand": "Et", "count": 1, "distances_Å": {"Cd–C": 2.295}, "bond_order": 0.58, "relaxed_force_constant_N_per_m": 57, "ligand's_intrinsic_charge_e": -0.43}], "centre's_charge_e": {"intrinsic": 0.43, "Bader": 0.22}, "centre's_intrinsic_spin_population": 0.42, "dipole_moment_D": 0.56, "highest_filled_level_eV": -4.88, "orbital_gap_eV": 2.74, "zero_point_energy_kJ_per_mol": 165.1, "entropy_at_298_K_J_per_mol_K": 310, "strongest_harmonic_infrared_bands_[cm⁻¹,km/mol]": [[1025, 41], [1089, 77], [3010, 44], [3082, 34], [3146, 20]], "atoms_Å": "Cd 0.000 0.000 0.000; C 0.855 0.731 -2.989; C 0.711 1.422 -1.655; H -0.090 0.310 -3.338; H 1.582 -0.083 -2.954; H 1.197 1.429 -3.763; H -0.045 2.208 -1.647; H 1.650 1.810 -1.258"}}, {"species": "Et", "name": "ethyl radical", "formula": "C2H5", "smiles": "[CH2]C", "spin": "doublet", "⟨S²⟩_in_ωB97M-V": 0.753}], "run_times": ["search over shapes, conformers and spins, with the learned potential OrbMol-v2, 3 runs (7 to 15 atoms): 14 to 60 s each on 4 vCPUs (AMD EPYC, Intel Xeon).", "PBE0-D3(BJ) relaxations and vibrations, in the DFT code (15 atoms): 146 s on 8 vCPUs (AMD EPYC).", "single points in four functionals, with PBE0's charges and bond orders, in the DFT code (15 atoms): 92 s on 8 vCPUs (AMD EPYC).", "PBE0-D3(BJ) relaxations and vibrations, in the DFT code, 2 runs (7 to 8 atoms): 20 to 167 s each on 4 vCPUs (AMD EPYC).", "single points in four functionals, with PBE0's charges and bond orders, in the DFT code, 2 runs (7 to 8 atoms): 19 to 65 s each on 4 vCPUs (AMD EPYC).", "PBE0 single points without and with spin–orbit coupling, in the DFT code, 3 runs (7 to 15 atoms): 6 to 27 s each on 4 vCPUs (AMD EPYC).", "CCSD(T) in a triple-zeta basis, and MP2 in a quadruple-zeta one, in the DFT code (15 atoms): 106 s on 16 vCPUs (AMD EPYC).", "CCSD(T) in a triple-zeta basis, and MP2 in a quadruple-zeta one, in the DFT code (8 atoms): 140 s on 8 vCPUs (AMD EPYC).", "CCSD(T) in a triple-zeta basis, and MP2 in a quadruple-zeta one, in the DFT code (7 atoms): 9 s on 4 vCPUs (AMD EPYC).", "PBE0-D3(BJ) single points of the two unrelaxed fragments, in the DFT code (8 atoms): 9 s on 4 vCPUs (AMD EPYC)."]}